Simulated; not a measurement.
{"formula": "Tl2VIBr5", "space_group": "Imm2", "property": "magnetocrystalline anisotropy and orbital moments", "method": {"name": "r²SCAN with spin–orbit coupling, by second variation with a local stand-in for r²SCAN's exchange–correlation kernel in the spins' response", "program": "dft", "known_error": "On insulators with first-row d³ or high-spin d⁵ ions in our tests, it missed the measured anisotropy by up to 0.35 meV per magnetic atom."}, "notes": ["The finest k-mesh has 576 points, with 291 empty bands and a smearing of 0.1 eV.", "An element's sites are numbered as they come in the structure.", "The remaining notes are on the crystal's structure and ground state.", "In our tests on five chlorides and bromides, the gap in r²SCAN with a U was up to 1.5 eV too narrow.", "r²SCAN+U+rVV10 can choose the wrong magnetic order, or give one to a crystal that really has none.", "A U can give moments to a compound with one d electron that really has none, as it does the metal SrVO₃, and VO₂, whose ions really pair.", "With a U, an order of the d orbitals can distort a crystal far more than it really does."], "caution": "Some of these results are doubtful; see the notes after them.", "structure": {"cell": {"a": 7.151, "b": 7.158, "c": 10.757}, "sites": [["Tl", "2a", 0, 0, 0], ["Tl", "2a", 0, 0, 0.4796], ["V", "2b", 0, 0.5, 0.2359], ["I", "2b", 0, 0.5, 0.4906], ["Br", "2b", 0, 0.5, 0.0027], ["Br", "8e", 0.2421, 0.2564, 0.2414]], "relaxed_in": "r²SCAN+U+rVV10 (U = 1 eV on V)", "starting_structure": "a calculated one from the Alexandria database"}, "values": {"anisotropy_constant_MJ_per_m3": null}, "ground_state": {"method": "r²SCAN+U+rVV10", "program": "dft", "energy_above_hull_meV_per_atom": 66, "magnetic_order": "antiferromagnetic"}, "notes_on_the_results": {"notes": ["None of the figures below is given as a value, since r²SCAN loses the gap that the crystal has in its ground state.", "Spin–orbit coupling is added to the collinear state by second variation. In r²SCAN the spin moments within atomic spheres are V ±1.16, Br2 ±0.03 μB. This calculation leaves out the U, so its moments and gap differ from the ground state's.", "The easiest direction comes out as c. Spins along a cost 1.49 meV per magnetic atom more, and along b, the hardest, 1.50. The barrier between the first two is K = 0.87 MJ/m³, to within about 0.12 from the k-points and their smearing.", "Orbital moments within atomic spheres, in second variation, with the spins along c and then along a, and positive where parallel to the atom's spin: V −0.142 and −0.026; I 0.013 and 0.001; Br1 0.015 and 0.001; Br2 0.002 and 0.006 μB.", "In the calculated order, spins are parallel out to 7.15 Å, and opposed in all of the V–V pairs at 7.38 Å and in none at 10.12 Å. The real crystal's pattern can be another.", "The remaining notes are on the crystal's structure and ground state.", "The crystal's relaxation began in space group I4mm with 9 atoms in the primitive cell, and didn't keep that symmetry.", "The spins lie 7.2 Å or more apart and hardly couple, so they would be paramagnetic at all but the lowest temperatures."]}, "run_times": {"this_property": ["r²SCAN single point with force-theorem magnetic anisotropy, 3 runs (18 atoms, spin-polarised): from 3.0 min (32 k-points) to 22 min (72 k-points, 576-point k-mesh for the non-self-consistent bands) on 16 vCPUs (Intel Xeon), summing to 30 min.", "pymatgen, Ewald sums of magnetic dipoles: 1 s on 4 vCPUs (Intel Xeon).", "Together these used 8.0 vCPU-hours."]}}